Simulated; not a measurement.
{"formula": "Sc2FeIr5B2", "space_group": "P4/mbm", "property": "orbital make-up of the electronic states", "method": {"name": "r²SCAN, with Löwdin's projections of the states", "program": "our DFT code", "known_error": "In our tests on 61 crystals, our DFT code and VASP agreed within 0.05 eV on a centre and 1 point on a share nine times in ten, but another choice of orbitals often changes a share by 10 to 60% of itself, and typically moves a centre by 0.1 eV, or by 0.3 for an early metal's d and 0.7 for a metal's p."}, "notes": ["Our DFT code projects the states on free atoms' orbitals, made orthogonal by Löwdin's method, and our own script averages over energy, so counts and shares are approximate.", "A shell's centre is the mean energy of the middle 80% of its filled states, over all its element's atoms, and its marks are the means around their 10% and 90% points. Its count includes its share of the bonds, so a formally empty shell has one too.", "Energies are from the Fermi level, and states are counted down to −12 eV, or −17 for Sc 3d and B 2p. A shell may have gaps between its marks, so its centre is a mean and needn't be a level. Weight in a distant band can pull a mark far out, and the centre too.", "Densities of states are of both spins, and are converged to about 5%, except beside narrow peaks and in dips. Those at the Fermi level are averaged over about 0.1 eV, so beside a steep edge they take in its tail.", "The rest of the states lies in shells that aren't named, such as most elements' outer s, or in no orbital, as between the atoms. Most metals' empty p shells aren't projected on, so their neighbours' counts and shares take in part of that weight.", "The d shell of Sc is wide enough to take in part of the neighbours' states, so its weight in the filled states and at the Fermi level can be too high.", "These states are calculated without spin–orbit coupling, which would split Ir 5d.", "The remaining notes are on the crystal's structure and ground state.", "r²SCAN can give a metal moments that are too large, or that the real one lacks, and can choose the wrong order."], "structure": {"cell": {"a": 9.356, "c": 3.035}, "sites": [["Sc", "4g", 0.1765, 0.6765, 0], ["Fe", "2a", 0, 0, 0], ["Ir", "2c", 0, 0.5, 0.5], ["Ir", "8j", 0.0696, 0.2158, 0.5], ["B", "4g", 0.375, 0.875, 0]], "relaxed_in": "r²SCAN", "starting_structure": "a measured one from the Crystallography Open Database"}, "values": {"filled_shells": {"Sc 3d": {"electrons_per_atom": 1.9, "centre_eV": -3.18, "lower_mark_eV": -6.5, "upper_mark_eV": -0.8}, "Fe 3d": {"electrons_per_atom": 6.4, "centre_eV": -3.94, "lower_mark_eV": -5.7, "upper_mark_eV": -1.5}, "Ir 5d": {"electrons_per_atom": 7.9, "centre_eV": -3.69, "lower_mark_eV": -6.5, "upper_mark_eV": -1.5}, "B 2p": {"electrons_per_atom": 2.6, "centre_eV": -5.38, "lower_mark_eV": -7.9, "upper_mark_eV": -1.8}}, "states_at_the_fermi_level_per_eV_per_atom": 0.24, "mean_states_per_eV_per_atom_in_ranges_from_the_fermi_level": {"−1.5 to 0 eV": 0.43, "−0.3 to 0 eV": 0.3, "0 to 0.3 eV": 0.23, "0 to 1.5 eV": 0.57}, "shares_at_the_fermi_level_percent": {"Ir 5d": 47, "Fe 3d": 16, "Sc 3d": 15, "B 2p": 8, "the rest": 14}, "states_at_the_fermi_level_per_eV_per_atom_of_its_element": {"Sc 3d": 0.18, "Fe 3d": 0.4, "Ir 5d": 0.23, "B 2p": 0.1}}, "ground_state": {"method": "r²SCAN", "program": "our DFT code", "energy_above_hull_meV_per_atom": 0, "magnetic_order": "ferromagnetic"}, "notes_on_the_results": {"notes": ["Within 1.5 eV of the Fermi level the density of states, per eV and atom and averaged over about 0.1 eV, is highest (1.05) at the upper end of that range. Within 1.5 eV of the Fermi level it is lowest (0.21) at +0.40 eV."]}, "run_times": {"this_property": ["Our DFT code, r²SCAN single point with density of states (20 atoms, 192 k-points, 1,078-point k-mesh for the density of states, spin-polarised): 70 s on 16 vCPUs (AMD EPYC)."]}}